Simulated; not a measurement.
{"material": "amorphous Ga₆₅Zn₃₅ oxide", "family": "amorphous oxide semiconductors", "design": {"base": "Zn", "second": "Ga", "second_percent": 65, "third": null, "third_percent": 0, "fourth": null, "fourth_percent": 0}, "nominal_atomic_percent": {"Ga": 27.96, "O": 56.99, "Zn": 15.05}, "method": "One cell of this glass, which learned potentials quenched from the melt and DFT then relaxed. One cell's values scatter about the glass's. Springs kept the hot anions from pairing. So fast a quench leaves more disorder than a real glass has, and the composition may really crystallise or unmix. VASP then calculated the cells in r²SCAN+rVV10 at one k-point, without spin. A learned potential proposes how the ions follow a strain or a field, and directions in which it slides are pinned. That can leave one cell's modulus a fifth too high. The moduli are Voigt's averages, an upper bound. Neighbours are counted within 1.32 times the cation's usual distance to its three nearest anions, and their means are over the cations. The mean bond length averages each kind of bond's median. The formation energy is from the elements' crystals and molecules, with no correction. The electrons' responses are plain r²SCAN's. The spectrum is of independent electrons on a finer mesh, with the empty bands raised by HSE06's shift. Tauc's line is fitted where α is 30,000 to 200,000 per cm, and no gap is given where it ends well below the cells' lowest transitions. The index is at 633 nm, from ε∞ in a finite field, with that spectrum's dispersion.", "check_against_measurements": {"summary": "Against measurements on dense films and bulk glasses of oxides and oxynitrides, this method's mean error, and its root-mean-square error in a change, were: density 1% low and 5% (45 cases); Young's modulus 18% low and 21% (29 cases); index 1% high and 3% (34 cases); dielectric constant κ 3% low and 37% (76 cases); Tauc gap 13% low and 23% (31 cases, and 1 with no value). Over amorphous materials of all sorts, they were 1% high and 2% for 50 bond lengths, and 1% high and 13% for 53 coordination numbers. No formation energy or thermal conductivity was compared.", "properties": {"density": {"bar": "met", "least_change_taken_as_resolved": "12%"}, "Young's modulus": {"bar": "missed, with an error in a change of 21% (23% among films), against a bar of 11% and 64% for predicting no change", "least_change_taken_as_resolved": "26%"}, "refractive index": {"bar": "missed, with an error in a change of 4.1% among films, against a bar of 3.5% and 19% for predicting no change", "least_change_taken_as_resolved": "7%"}, "dielectric constant κ": {"bar": "missed, with an error in a change of 37% (45% among films), against a bar of 15% and 90% for predicting no change", "least_change_taken_as_resolved": "57%"}, "mean bond length": {"bar": "missed, with an error in a change of 2.7% among films, against a bar of 2% and 22% for predicting no change", "least_change_taken_as_resolved": "4%"}, "mean coordination number": {"bar": "missed, with an error in a change of 13% (15% among films), against a bar of 10% and 69% for predicting no change", "least_change_taken_as_resolved": "17%"}}}, "atoms_in_the_cell": {"Ga": 28, "O": 57, "Zn": 15}, "density_g_per_cm3": 5.279, "youngs_modulus_gpa": 102.772, "mean_coordination": 4.326, "mean_bond_length_angstrom": 1.904, "formation_energy_ev_per_atom": -1.861, "bulk_modulus_gpa": 103.879, "shear_modulus_gpa": 38.488, "failures": [], "structure_from_the_learned_potential": {"cubic_cell_side_angstrom": 10.676, "positions_angstrom": {"Ga": [[4.525, 10.185, 3.022], [10.071, 9.133, 3.291], [2.042, 4.962, 4.323], [7.692, 1.858, 6.104], [1.094, 5.76, 10.129], [4.597, 4.371, 6.444], [3.727, 7.197, 1.546], [6.3, 10.037, 10.649], [5.104, 9.278, 5.968], [1.464, 0.732, 3.711], [5.337, 4.686, 1.943], [1.712, 3.023, 8.793], [4.026, 5.445, 9.324], [10.21, 10.633, 5.977], [3.924, 2.555, 3.986], [4.452, 1.408, 7.173], [10.627, 8.108, 7.827], [6.492, 7.112, 0.299], [1.902, 3.031, 1.51], [7.867, 2.987, 2.764], [5.25, 6.689, 4.454], [8.161, 6.293, 2.765], [7.767, 4.948, 5.466], [9.073, 9.587, 0.699], [1.158, 8.841, 0.012], [5.404, 1.88, 1.084], [8.011, 8.019, 5.32], [10.497, 6.427, 5.132]], "O": [[0.575, 9.866, 7.317], [2.394, 3.442, 3.414], [5.945, 5.36, 5.642], [0.301, 4.668, 4.954], [0.836, 7.218, 6.471], [4.147, 2.677, 5.852], [0.376, 1.338, 5.075], [7.529, 8.611, 0.606], [1.16, 4.698, 1.145], [4.0, 7.856, 5.335], [8.483, 3.536, 6.381], [2.59, 9.834, 9.883], [6.657, 6.472, 9.282], [2.302, 4.764, 9.06], [9.52, 7.403, 3.827], [6.733, 5.901, 1.617], [5.744, 10.077, 4.414], [1.447, 6.635, 3.775], [8.763, 6.412, 6.049], [6.937, 7.315, 3.915], [9.439, 6.05, 1.509], [8.969, 9.614, 4.969], [3.623, 2.277, 1.179], [7.897, 3.219, 9.25], [5.857, 9.351, 8.992], [10.19, 4.952, 9.607], [6.595, 3.214, 1.316], [1.339, 2.239, 10.417], [6.564, 8.312, 6.431], [10.452, 10.309, 10.293], [3.362, 0.791, 3.806], [7.94, 0.278, 10.226], [3.126, 5.257, 5.798], [8.929, 10.33, 2.411], [9.282, 2.719, 1.607], [8.948, 0.85, 7.013], [1.107, 1.39, 2.095], [5.009, 4.291, 8.232], [8.925, 8.663, 8.016], [0.976, 9.642, 4.142], [4.941, 8.125, 0.5], [4.294, 6.082, 2.983], [0.366, 2.843, 7.631], [5.292, 3.517, 3.399], [3.916, 10.337, 6.865], [3.436, 8.806, 2.617], [0.705, 7.551, 9.383], [10.657, 8.611, 1.512], [4.37, 5.408, 0.454], [6.271, 1.538, 7.248], [5.805, 0.168, 1.825], [3.717, 7.031, 8.423], [5.283, 1.044, 10.107], [2.07, 7.178, 0.701], [8.08, 4.624, 3.682], [7.64, 1.79, 4.231], [3.005, 1.675, 8.343]], "Zn": [[9.637, 4.331, 0.669], [9.128, 10.503, 8.688], [0.535, 6.562, 2.012], [2.731, 6.869, 6.823], [4.128, 8.627, 9.386], [10.576, 3.044, 5.794], [7.43, 10.632, 3.575], [6.908, 1.63, 9.135], [10.384, 1.363, 0.725], [6.85, 4.669, 9.015], [9.502, 3.658, 8.375], [3.1, 1.045, 10.361], [2.395, 8.291, 4.164], [7.112, 8.069, 8.272], [2.221, 10.493, 7.968]]}}, "structure_relaxed_by_dft": {"cubic_cell_side_angstrom": 10.654, "positions_angstrom": {"Ga": [[4.529, 10.148, 3.034], [10.046, 9.12, 3.282], [2.061, 4.964, 4.291], [7.671, 1.857, 6.094], [1.091, 5.763, 10.092], [4.593, 4.353, 6.438], [3.722, 7.173, 1.538], [6.278, 9.989, 10.653], [5.083, 9.255, 5.986], [1.461, 0.726, 3.699], [5.314, 4.666, 1.944], [1.703, 3.034, 8.767], [4.041, 5.445, 9.3], [10.194, 10.62, 5.955], [3.915, 2.535, 3.982], [4.434, 1.401, 7.175], [10.597, 8.093, 7.8], [6.484, 7.085, 0.308], [1.886, 3.026, 1.507], [7.86, 2.991, 2.754], [5.232, 6.68, 4.455], [8.153, 6.298, 2.752], [7.757, 4.946, 5.46], [9.062, 9.574, 0.692], [1.17, 8.827, 0.012], [5.402, 1.87, 1.097], [7.982, 8.014, 5.328], [10.483, 6.415, 5.105]], "O": [[0.564, 9.852, 7.307], [2.386, 3.421, 3.399], [5.935, 5.341, 5.627], [0.306, 4.659, 4.908], [0.84, 7.215, 6.444], [4.127, 2.66, 5.844], [0.372, 1.351, 5.052], [7.529, 8.573, 0.619], [1.141, 4.699, 1.139], [3.976, 7.846, 5.329], [8.469, 3.536, 6.387], [2.597, 9.828, 9.867], [6.611, 6.425, 9.269], [2.31, 4.77, 9.03], [9.501, 7.382, 3.796], [6.703, 5.886, 1.638], [5.738, 10.062, 4.438], [1.445, 6.635, 3.75], [8.756, 6.41, 6.043], [6.914, 7.321, 3.907], [9.402, 6.069, 1.45], [8.943, 9.595, 4.96], [3.624, 2.304, 1.167], [7.905, 3.176, 9.263], [5.865, 9.34, 8.963], [10.166, 4.943, 9.552], [6.59, 3.219, 1.297], [1.317, 2.253, 10.393], [6.523, 8.249, 6.434], [10.443, 10.289, 10.248], [3.357, 0.771, 3.803], [7.929, 0.264, 10.224], [3.122, 5.246, 5.789], [8.914, 10.328, 2.401], [9.281, 2.719, 1.603], [8.929, 0.851, 7.003], [1.118, 1.352, 2.064], [5.012, 4.255, 8.229], [8.888, 8.642, 7.985], [0.964, 9.621, 4.164], [4.944, 8.133, 0.501], [4.259, 6.05, 2.995], [0.368, 2.816, 7.596], [5.296, 3.489, 3.394], [3.883, 10.306, 6.877], [3.427, 8.784, 2.602], [0.698, 7.541, 9.356], [10.648, 8.603, 1.512], [4.352, 5.415, 0.464], [6.256, 1.523, 7.241], [5.82, 0.161, 1.846], [3.718, 7.033, 8.404], [5.266, 1.02, 10.101], [2.067, 7.163, 0.686], [8.091, 4.628, 3.673], [7.631, 1.794, 4.222], [2.998, 1.684, 8.346]], "Zn": [[9.617, 4.328, 0.649], [9.111, 10.483, 8.666], [0.524, 6.549, 1.998], [2.72, 6.861, 6.813], [4.126, 8.635, 9.353], [10.56, 3.056, 5.765], [7.412, 10.614, 3.564], [6.893, 1.599, 9.122], [10.358, 1.364, 0.706], [6.852, 4.622, 9.027], [9.474, 3.643, 8.323], [3.089, 1.054, 10.356], [2.388, 8.284, 4.16], [7.094, 8.017, 8.265], [2.192, 10.497, 7.969]]}}, "run_times": ["melt and quench on the learned potential PET-MAD-S 1.6, 6 runs (100 atoms): 1,724 to 3,545 s each on 16 vCPUs (AMD EPYC, Intel Xeon).", "r²SCAN+rVV10 relaxation in VASP, 6 runs (100 atoms): 383 to 1,837 s each on 16 vCPUs (AMD EPYC, Intel Xeon).", "r²SCAN response to a field in VASP, 4 runs (100 atoms): 1,769 to 2,969 s each on 16 vCPUs (AMD EPYC, Intel Xeon).", "r²SCAN+rVV10 force constants in VASP, 4 runs (100 atoms): 1,052 to 1,498 s each on 16 vCPUs (AMD EPYC, Intel Xeon).", "r²SCAN+rVV10 elastic constants in VASP, 6 runs (100 atoms): 1,537 to 3,436 s each on 16 vCPUs (AMD EPYC, Intel Xeon).", "HSE06 levels in VASP, 4 runs (100 atoms): 227 to 393 s each on 16 vCPUs (AMD EPYC, Intel Xeon).", "r²SCAN optical spectrum in VASP, 4 runs (100 atoms): 1,176 to 1,636 s each on 16 vCPUs (Intel Xeon)."]}